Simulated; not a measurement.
{"formula": "PbSO3", "space_group": "P2_1/m", "property": "electric field gradients and quadrupole couplings", "method": {"name": "r²SCAN", "program": "dft", "known_error": "In our tests on 74 crystals, 83 quadrupole couplings of various elements lay typically 10% from the measured ones, and within 25% four times in five, though small ones can be far off."}, "notes": ["The gradients are for atoms at rest. Vzz is the tensor's principal value of largest size. A coupling is the size of eQVzz/h, for the isotope's tabulated quadrupole moment Q (Stone, IAEA, INDC(NDS)-0833, 2021). A site's number counts its element's sites in the structure's order.", "Spin–orbit coupling is left out, which can move the gradients at and beside Pb. In our tests it moved some heavy elements' by next to nothing, and Bi's in Bi₂Se₃ by over half.", "We haven't compared a gradient at Pb with measurement, so the known error doesn't cover it.", "The remaining notes are on the crystal's structure and ground state.", "The gap in r²SCAN is typically 20 to 30% too narrow, by our tests.", "With spin–orbit coupling a gap in r²SCAN is usually too narrow, so it needn't be nearer the real one than the gap without."], "structure": {"cell": {"a": 4.514, "b": 5.345, "c": 6.351, "beta": 105.86}, "sites": [["Pb", "2e", 0.1439, 0.25, 0.2777], ["S", "2e", 0.412, 0.25, 0.8262], ["O", "2e", 0.7625, 0.25, 0.8665], ["O", "4f", 0.301, 0.0243, 0.6743]], "relaxed_in": "r²SCAN", "starting_structure": "a measured one from the Crystallography Open Database"}, "values": {"sites": {"Pb": {"Vzz_1e21_V_per_m2": 4.88, "asymmetry": 0.49}, "S": {"Vzz_1e21_V_per_m2": -20.2, "asymmetry": 0.04, "isotope": "33S", "quadrupole_coupling_size_MHz": 34.0, "highest_NQR_line_MHz": 17.0}, "O1": {"Vzz_1e21_V_per_m2": 11.8, "asymmetry": 0.15, "Vzz_axis": "towards a neighbouring S", "isotope": "17O", "quadrupole_coupling_size_MHz": 7.33, "highest_NQR_line_MHz": 2.19}, "O2": {"Vzz_1e21_V_per_m2": 11.9, "asymmetry": 0.1, "Vzz_axis": "towards a neighbouring S", "isotope": "17O", "quadrupole_coupling_size_MHz": 7.36, "highest_NQR_line_MHz": 2.2}}}, "ground_state": {"method": "r²SCAN", "program": "dft", "energy_above_hull_meV_per_atom": 100, "magnetic_order": "none"}, "notes_on_the_results": {"notes": ["By Löwdin's projections, O1's p orbital along the axis of Vzz holds 1.43 electrons, and the two across it 1.77 each on average; O2's p orbital along the axis of Vzz holds 1.43 electrons, and the two across it 1.76 each on average. These counts move charge from anions to cations, so they compare only between sites with like neighbours, and to about 0.03 electron. In our tests such counts followed large changes of a gradient, but not always those of about 10%."]}, "run_times": {"this_property": ["r²SCAN single point with electric field gradients (10 atoms, 240 k-points): 12 s on 4 vCPUs (AMD EPYC).", "r²SCAN single point (10 atoms, 240 k-points): 15 s on 4 vCPUs (AMD EPYC).", "Together these used 1.8 vCPU-minutes."]}}